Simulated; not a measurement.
{"formula": "Pu2Ti2O7", "space_group": "C2/m", "property": "magnetic ground state among collinear orders", "method": {"name": "r²SCAN+U (U = 1 eV on Pu and 1.4 eV on Ti)", "program": "dft", "known_error": "Our tests don't give its error for the magnetic order of a compound of Np or Pu, and it can choose the wrong order, or give one to a crystal that really has none."}, "notes": ["The moments are spins alone, and a site's is that within a sphere whose radius is about 0.4 of its atom's shortest bond.", "The values with spin–orbit coupling rest on a further run, with no atom moved and the spins started along c. All the others leave it out. A small change in an actinide's spin doesn't show that the coupling matters little.", "The moments on plutonium are the spins alone, without the orbital moment, which opposes the spin and is usually as large or larger. The real moments on plutonium, and their order, may be quite different, or they may vanish. With five 5f electrons plutonium's real moment is about 1 μB at most, and with six it is zero, so a larger spin here doesn't mean a larger real moment.", "With spin–orbit coupling a gap in r²SCAN+U is usually too narrow, so it needn't be nearer the real one than the gap without."], "caution": "Some of these results are doubtful; see the notes after them.", "values": {"magnetic_order": "antiferromagnetic", "kind_of_order_is_decided_in_this_method": true, "net_moment_μB_per_formula_unit": 0.0, "site_moments_μB": {"Pu": [4.38, -4.38]}, "with_spin_orbit": {"sizes_of_spin_moments_μB": {"Pu": 4.21}}, "without_it_on_the_same_k_points": {"sizes_of_spin_moments_μB": {"Pu": 4.38}}, "list_of_orders": [{"order": "spins opposed in all of the Pu–Pu pairs at 3.72 Å, all at 5.21 Å and none at 5.77 Å", "energy_meV_per_magnetic_atom": -3.7}, {"order": "the ground state's order (spins opposed in all of the Pu–Pu pairs at 3.72 Å, none at 5.21 Å and all at 5.77 Å)", "energy_meV_per_magnetic_atom": -3.6}, {"order": "spins opposed in 2/3 of the Pu–Pu pairs at 3.72 Å, all at 5.21 Å and none at 5.77 Å", "energy_meV_per_magnetic_atom": -2.7}, {"order": "spins opposed in 2/3 of the Pu–Pu pairs at 3.72 Å, all at 5.21 Å and half at 5.77 Å", "energy_meV_per_magnetic_atom": -2.4}, {"order": "parallel spins", "energy_meV_per_magnetic_atom": 0}]}, "structure": {"cell": {"a": 7.089, "b": 9.72, "c": 5.211, "beta": 102.03}, "sites": [["Pu", "4g", 0, 0.3088, 0], ["Ti", "4i", 0.2354, 0, 0.4058], ["O", "2c", 0, 0, 0.5], ["O", "4i", 0.4116, 0, 0.7201], ["O", "8j", 0.2381, 0.1567, 0.2129]], "relaxed_in": "r²SCAN+U (U = 1 eV on Pu and 1.4 eV on Ti)", "starting_structure": "a calculated one from the Open Quantum Materials Database"}, "ground_state": {"method": "r²SCAN+U", "program": "dft", "energy_above_hull_meV_per_atom": 99}, "notes_on_the_results": {"notes": ["By their coarse meshes of k-points, the list's energies can be several meV off.", "The crystal lies 99 meV per atom above another structure of this formula, one built by analogy in space group Fd-3m.", "Spins are opposed in all of the Pu–Pu pairs at 3.72 Å and in none at 5.21 Å. The spins form alternating (110) layers, 2.2 to 3.5 Å apart.", "This is the lowest state found from 12 collinear starts. The list's distances and energies, per Pu, are from rougher runs with fewer k-points, on the structure relaxed from parallel spins. With the full k-points, and relaxed only where that promised a gain, this state lies 3.7 meV per Pu below parallel spins. Relaxing this order promised next to no gain, so its structure is the one to which the parallel start relaxed. The order that is lowest in the list has no final run to set against this one, so the pattern of the opposed spins is in doubt. The list leaves out further states, from −2.3 up.", "The electrons with a U may settle in several states, and this is the lowest that a search found in this cell."]}}